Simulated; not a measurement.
{"formula": "C13H17N3OS", "space_group": "P-1", "property": "refractive index and optical absorption", "method": {"name": "r²SCAN+rVV10 by independent particles, moved to HSE06's gap, without excitons, local fields, phonons or spin–orbit coupling", "program": "dft", "known_error": "In our tests on three crystals of molecules or rare-gas atoms the refractive index was 6 to 9% too high, partly because their relaxed cells are denser than the measured ones."}, "notes": ["Local fields, which are strong in a molecule or a molecular ion, would lower the index most along its bonds, and can halve the birefringence, though they hardly changed a carbonate's.", "The onsets rest on HSE06's gap, which is too narrow in such crystals, and leave out excitons, which lower a real edge and so take back much of that error, or reverse it. In our two tests, that gap lay 0.3 and 0.4 eV above the measured edge of absorption.", "Coordinates of k are in the reciprocal axes of the conventional cell.", "The remaining notes are on the crystal's structure and ground state.", "In a crystal of molecules, the gap in r²SCAN+rVV10 was typically 35 to 45% narrower than by G₀W₀ in our tests."], "values": {"refractive_index_at_long_wavelengths": 1.77, "electronic_permittivity": 3.12, "refractive_index_at_589_nm": 1.81, "refractive_index_at_589_nm_by_polarisation": {"at 21° from c": 1.59, "at 27° from a": 1.84, "nearly perpendicular to the ac plane": 1.99}, "birefringence_at_long_wavelengths": 0.345, "birefringence_at_589_nm": 0.406, "abbe_number": 22, "onset_of_direct_absorption_at_1_per_μm_eV": 4.38, "onset_above_band_gap_eV": 0.18, "onset_of_direct_absorption_at_10_per_μm_eV": 4.42, "direct_absorption_at_589_nm_per_μm": 0, "efficiency_of_an_ideal_solar_cell_0.5_μm_thick_by_direct_absorption_percent": 0.0}, "structure": {"cell": {"a": 6.242, "b": 9.465, "c": 11.18, "alpha": 77.31, "beta": 85.37, "gamma": 76.37}, "sites": [["C", "2i", 0.018, 0.2526, 0.4197], ["C", "2i", 0.0324, 0.1638, 0.5501], ["C", "2i", 0.1084, 0.9352, 0.8513], ["C", "2i", 0.2096, 0.3777, 0.2541], ["C", "2i", 0.2315, 0.3488, 0.9319], ["C", "2i", 0.2994, 0.3677, 0.4616], ["C", "2i", 0.307, 0.2757, 0.5909], ["C", "2i", 0.3258, 0.47, 0.8837], ["C", "2i", 0.3303, 0.6928, 0.1737], ["C", "2i", 0.3583, 0.2084, 0.9261], ["C", "2i", 0.3943, 0.6856, 0.8207], ["C", "2i", 0.428, 0.812, 0.1265], ["C", "2i", 0.4574, 0.5529, 0.1669], ["H", "2i", -0.0182, 0.8939, 0.8168], ["H", "2i", 0.0265, 0.812, 0.6406], ["H", "2i", 0.0663, 0.3634, 0.9733], ["H", "2i", 0.0891, 0.4844, 0.2493], ["H", "2i", 0.1146, 0.6455, 0.5853], ["H", "2i", 0.0726, 0.0561, 0.8276], ["H", "2i", 0.1286, 0.857, 0.4153], ["H", "2i", 0.1193, 0.8944, 0.9501], ["H", "2i", 0.1516, 0.3164, 0.1959], ["H", "2i", 0.1515, 0.057, 0.5537], ["H", "2i", 0.1657, 0.7086, 0.2154], ["H", "2i", 0.1867, 0.4774, 0.4587], ["H", "2i", 0.2912, 0.1116, 0.9631], ["H", "2i", 0.3472, 0.3356, 0.6558], ["H", "2i", 0.3387, 0.9236, 0.1319], ["H", "2i", 0.4322, 0.1713, 0.5954], ["H", "2i", 0.4642, 0.386, 0.4326], ["O", "2i", 0.0982, 0.2425, 0.6303], ["N", "2i", 0.2296, 0.2894, 0.3779], ["N", "2i", 0.2372, 0.6203, 0.8742], ["N", "2i", 0.4163, 0.4124, 0.2054], ["S", "2i", 0.3713, 0.8763, 0.7768]], "relaxed_in": "r²SCAN+rVV10", "starting_structure": "a measured one from the Crystallography Open Database"}, "ground_state": {"method": "r²SCAN+rVV10", "program": "dft", "energy_above_hull_meV_per_atom": 192, "magnetic_order": "none"}, "notes_on_the_results": {"notes": ["Every transition is moved up by 0.73 eV, which makes the least direct gap 4.20 eV, as in HSE06. That is also its band gap.", "The transition across r²SCAN+rVV10's least direct gap, at the zone-boundary point k = (0.5, 0.5, 0.5), is forbidden or nearly so: its Kane energy 2|p|²/m is under 0.01 eV. The first transition at that point whose mean Kane energy is 1 eV or more lies 0.23 eV higher.", "Some polarisation reaches 1 per μm at 4.26 eV, and at 5.27 eV all of them do, a spread of 1.02 eV. The first polarisation lies nearly perpendicular to the ac plane and the last at 26° from c, 87° apart. In between, the strongest absorption falls back to 1.4 per μm, at 4.35 eV.", "Up to 11 eV, the mean ε₂, smoothed by 0.1 eV, has 5 peaks, of which the lowest in energy and the most prominent are 4.5 at 4.6 eV, 3.1 at 6.0 eV, 1.4 at 7.2 eV and 2.0 at 8.5 eV.", "The remaining notes are on the crystal's structure and ground state.", "Its volume ends 7% smaller than in the measured structure from which it began. The calculation leaves out thermal and zero-point expansion."]}, "run_times": {"this_property": ["HSE06 single point with band energies (70 atoms, 12 k-points, bands at 8 k-points): 44 s on 32 vCPUs (Intel Xeon).", "r²SCAN+rVV10 single point with independent-particle optics (70 atoms, 30 k-points, 255 bands, k·p interpolation between the k-points): 39 s on 16 vCPUs (AMD EPYC).", "r²SCAN+rVV10 single point with independent-particle optics (70 atoms, 30 k-points, 1 k-point for the optics, 95 empty bands): 29 s on 16 vCPUs (AMD EPYC).", "Together these used 42 vCPU-minutes."]}}